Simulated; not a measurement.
{"formula": "NiRhPtAl", "space_group": "I-4m2", "property": "magnetic moments under pressure", "method": {"name": "r²SCAN, from cells of slightly less and more volume with the shape and atoms relaxed, at 0 K", "program": "dft", "known_error": "In our tests of r²SCAN on three strongly magnetic metals, the net moment's fall with pressure was within 12% of the measured one in two of them, but three times too small in YFe₂, and in 29 crystals whose d ln m/d ln V was 1 or more, another meta-GGA found no magnetic order in half, and typically differed by a factor of two in the rest."}, "notes": ["The values leave out spin–orbit coupling.", "The remaining notes are on the crystal's structure and ground state.", "r²SCAN can give a metal moments that are too large, or that the real one lacks, and can choose the wrong order."], "structure": {"cell": {"a": 3.965, "c": 6.749}, "sites": [["Ni", "2a", 0, 0, 0], ["Rh", "2c", 0, 0.5, 0.25], ["Pt", "2d", 0, 0.5, 0.75], ["Al", "2b", 0, 0, 0.5]], "relaxed_in": "r²SCAN", "starting_structure": "a calculated one from the Alexandria database"}, "values": {"log_moment_slope_with_log_volume": 0.9, "hydrostatic_bulk_modulus_GPa": 220}, "ground_state": {"method": "r²SCAN", "program": "dft", "energy_above_hull_meV_per_atom": 27, "magnetic_order": "ferromagnetic"}, "notes_on_the_results": {"notes": ["With 2% less and more volume (steps of 0.02 in ln V), and the shape and atoms relaxed, in the same magnetic order, the pressure changes by +4.61 and −4.19 GPa, which is a bulk modulus of 220 GPa. Each 1% of volume changes a by 0.30% and c by 0.39%.", "The integral of the spin density's size, which is 0.43 μB per atom, changes by −1.84% when squeezed and by +1.76% when stretched, so d ln m/d ln V is 0.90. The net moment changes by −0.021 and +0.020 μB per formula unit.", "The remaining notes are on the crystal's structure and ground state.", "The crystal's relaxation began in space group F-43m with 4 atoms in the primitive cell, and didn't keep that symmetry."]}, "run_times": {"this_property": ["r²SCAN relaxation in a fixed cell, 5 runs (16 atoms, 512 k-points, spin-polarised, 1 step): 37 to 59 s each on 16 vCPUs (Intel Xeon), summing to 3.8 min."]}}